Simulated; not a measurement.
{"formula": "Na2Cu2ZrS4", "space_group": "C2/m", "property": "surface energy and band edges", "of": {"face": "(0 1 0)", "termination": "Na2Cu2ZrS4, with Na2Cu2ZrS4 at 1.86 Å beneath it as cut"}, "method": {"name": "r²SCAN on a slab, with HSE06 for the band edges that are marked so", "program": "dft", "known_error": "In our tests on ten faces, ionisation energies were on average 0.4 eV off in HSE06 and 0.8 in r²SCAN, and up to 1.1 and 1.7 too low (MgO), and seven faces' affinities 0.3 and 0.4 eV off on average, and up to 0.9 and 1.2; the surface energy is untested."}, "notes": ["The slab is bare and stoichiometric. A learned potential (PET-OMat) chose its cut and starting positions, from which r²SCAN relaxed it, with its middle held. A reconstruction may have been missed.", "The remaining notes are on the crystal's structure and ground state.", "r²SCAN puts Cu's and Ag's filled d levels too high, so such a compound's gap is typically 0.6 to 1.1 eV too narrow, and can close."], "caution": "Some of these results are doubtful; see the notes after them.", "values": {"surface_energy_J_per_m2": 0.68, "ionisation_energy_eV": 3.68, "electron_affinity_eV": 3.57, "ionisation_energy_hse06_eV": 4.19, "electron_affinity_hse06_eV": 3.46, "gap_at_face_eV": 0.11, "tensile_surface_stress_averaged_over_directions_N_per_m": 0.0, "outer_atoms_move_out_from_slab_middle_A": {"Na": 0.67, "Cu": -0.27, "Zr": -0.35, "S": {"least": -0.06, "greatest": 0.5}}}, "structure": {"cell": {"a": 13.676, "b": 3.728, "c": 7.068, "beta": 112.45}, "sites": [["Na", "4i", 0.138, 0, 0.5591], ["Cu", "4i", 0.32, 0, 0.0116], ["Zr", "2a", 0, 0, 0], ["S", "4i", 0.2045, 0, 0.2008], ["S", "4i", 0.4891, 0, 0.2469]], "relaxed_in": "r²SCAN", "starting_structure": "a calculated one from the Materials Project", "slab": {"atoms": 81, "thickness_A": 16.8, "surface_cell": {"a": 7.07, "b": 12.77, "gamma": 81.7}}}, "ground_state": {"method": "r²SCAN", "program": "dft", "energy_above_hull_meV_per_atom": 1, "magnetic_order": "none"}, "notes_on_the_results": {"notes": ["Relaxing moves Na atoms by up to 2.3 Å, so the values are of a face that has rearranged, and may no longer end as it was cut.", "The cut breaks 13.4 Na–S (2.86 to 3.19 Å), 4.5 Cu–S (2.34 Å) and 4.5 Zr–S (2.60 Å) bonds per nm², besides 4.5 Cu–Zr (3.11 Å) and 2.2 Cu–Cu (2.63 Å) contacts, for the two new faces together."]}, "run_times": {"this_property": ["The learned potential PET-OMat, first guess at the structure, which DFT may not use (9 atoms): 6 s on 4 vCPUs (AMD EPYC).", "The learned potential PET-OMat, screening and relaxations of candidate slabs, 3 runs (at most 128 atoms): from 28 s (1 face) to 3.9 min (15 faces) on 16 vCPUs, summing to 4.9 min.", "r²SCAN relaxation in a fixed cell, 6 runs (cell with vacuum): from 13 s (18 atoms, 36 k-points, 4 steps) to 65 s (54 atoms, 8 k-points, 11 steps) on 16 vCPUs (AMD EPYC), summing to 3.3 min.", "r²SCAN single point, 6 runs (cell with vacuum): from 19 s (27 atoms, 32 k-points) to 87 s (81 atoms, 12 k-points) on 16 vCPUs (AMD EPYC), summing to 3.4 min.", "r²SCAN single point, 6 runs: from 46 s (9 atoms, 192 k-points) to 1.8 min (18 atoms, 32 k-points, cell with vacuum) on 4 vCPUs (Intel Xeon), summing to 7.0 min.", "r²SCAN single point with band energies, 3 runs (cell with vacuum): from 27 s (27 atoms, 32 k-points, bands at 32 k-points) to 83 s (81 atoms, 12 k-points, bands at 17 k-points) on 16 vCPUs (AMD EPYC), summing to 2.5 min.", "r²SCAN single point with band energies, 2 runs (9 atoms, 108 k-points, bands at 1 k-point): 9 to 10 s each on 4 vCPUs (AMD EPYC).", "HSE06 single point with band energies (9 atoms, 108 k-points, bands at 1 k-point): 15 s on 16 vCPUs (AMD EPYC).", "HSE06 single point (9 atoms, 108 k-points): 64 s on 16 vCPUs (AMD EPYC).", "HSE06 single point with band energies (9 atoms, 108 k-points, bands at 5 k-points): 37 s on 16 vCPUs (Intel Xeon).", "HSE06 single point, 3 runs (cell with vacuum): from 49 s (27 atoms, 15 k-points) to 2.7 min (54 atoms, 6 k-points) on 16 vCPUs (AMD EPYC), summing to 4.3 min.", "Together these used 5.9 vCPU-hours.", "These runs were for 3 cuts of its faces together."]}}